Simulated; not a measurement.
{"formula": "Cs2AcNp3O12", "space_group": "C2/m", "property": "altermagnetism and spin splitting", "method": {"name": "r²SCAN+U (U = 1 eV on Np)", "program": "dft", "known_error": "Its classing of a given order agreed with a second analysis for all 137 antiferromagnets in our tests, and r²SCAN overstated the largest splitting by 40% in the one metal that we set against photoemission (Yang et al., arXiv:2405.12575)."}, "notes": ["These values belong to the calculated collinear order, which may well not be the real one, and another order would have others.", "The remaining notes are on the crystal's structure and ground state.", "The moments on neptunium are the spins alone, without the orbital moment, which opposes the spin and is usually as large or larger. The real moments on neptunium, and their order, may be quite different, or they may vanish.", "With spin–orbit coupling a gap in r²SCAN+U is usually too narrow, so it needn't be nearer the real one than the gap without.", "r²SCAN+U can choose the wrong magnetic order, or give one to a crystal that really has none.", "With a U, an order of the f orbitals can distort a crystal far more than it really does."], "caution": "The crystal's structure or ground state is in some doubt; see the notes after the results.", "structure": {"cell": {"a": 12.815, "b": 8.018, "c": 7.229, "beta": 119.44}, "sites": [["Cs", "4i", 0.3907, 0, 0.6311], ["Ac", "2a", 0, 0, 0], ["Np", "2c", 0, 0, 0.5], ["Np", "4e", 0.25, 0.25, 0], ["O", "4i", 0.1343, 0, 0.477], ["O", "4i", 0.3111, 0, 0.0164], ["O", "8j", 0.0656, 0.1758, 0.7532], ["O", "8j", 0.1907, 0.1931, 0.1832]], "relaxed_in": "r²SCAN+U (U = 1 eV on Np)", "starting_structure": "a calculated one from the Alexandria database"}, "values": {"is_altermagnet": true, "largest_spin_moment_within_a_sphere_μB": 0.92, "wave_type": "d", "mean_splitting_in_the_top_1_eV_of_filled_states_eV": 0.013, "mean_splitting_in_the_bottom_1_eV_of_empty_states_eV": 0.013, "largest_splitting_in_those_filled_states_eV": 0.102, "is_clearly_below_other_sorts_of_order": false, "best_other_order_less_best_altermagnet_meV_per_magnetic_atom": null}, "ground_state": {"method": "r²SCAN+U", "program": "dft", "energy_above_hull_meV_per_atom": 0, "magnetic_order": "antiferromagnetic"}, "notes_on_the_results": {"notes": ["In the calculated order, spins are opposed in all of the Np2–Np2 pairs at 4.01 Å. An element's sites are numbered as they come in the structure. The real crystal's pattern can be another.", "It is an altermagnet, of d-wave type. No translation or inversion takes one spin's atoms to the other's, but a twofold rotation does. So the two spins' bands are split, with a sign that changes across two surfaces through Γ. Of the orders that were searched, the best that isn't an altermagnet came out no higher than it. That compares the best order of each sort on the structure and k-points of the search's rougher runs, and so leaves out what each gains by relaxing. An order that alternates from cell to cell is no altermagnet. For each of the 5 distinct ways to double the cell, the one that is most like this order was also run, with no atom moved from this order's own relaxed structure. The lowest of those, which alternates across the (2 0 −1) planes, lies within 0.5 meV per magnetic atom of it, which is too close to rank.", "The splittings leave out spin–orbit coupling, and are between each band and the same band of the other spin at its k-point. A mean splitting is over a mesh of 251 k-points that is skewed to keep off the planes where symmetry allows no splitting. The largest splitting found in the top 1 eV of the filled states is 0.10 eV, between −1.09 and −0.98 eV from the valence top, at a point near k = (0.17, 0.5, 0.23). Bands are paired in order of energy, which understates a splitting where they cross. Here k is in the reciprocal axes of the conventional cell.", "Its class and wave type belong to the distorted crystal, and can be others in space group R-3m, with which the relaxation began.", "The remaining notes are on the crystal's structure and ground state.", "The crystal's relaxation moved far from the starting structure.", "The crystal's relaxation began in space group R-3m with 18 atoms in the primitive cell, and didn't keep that symmetry."]}, "run_times": {"this_property": ["r²SCAN+U single point with band energies (18 atoms, 5×5×5 k-mesh, bands at 125 k-points, spin-polarised): 2.6 min on 16 vCPUs (Intel Xeon).", "r²SCAN+U single point, 6 runs (spin-polarised): from 1.9 min (18 atoms, 4×4×4 k-mesh) to 9.4 min (36 atoms, 32 k-points) on 16 vCPUs (Intel Xeon), summing to 25 min.", "Together these used 7.4 vCPU-hours."]}}